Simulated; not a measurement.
{"formula": "CsUZrTe5", "space_group": "Pmma", "property": "surface energy and work function", "of": {"face": "(0 0 1)", "terminations": ["Te, with Cs at 0.17 Å beneath it as cut", "U, with 4 Te at 1.72 Å beneath it as cut"]}, "method": {"name": "r²SCAN+rVV10 on a slab", "program": "dft", "known_error": "In our r²SCAN tests on four faces of Fe and Ni, work functions were 0.25 to 1.0 eV too low, and Fe's mean surface energy matched measurement; other magnets' are untested."}, "notes": ["The slab was started in the crystal's magnetic order, and no other was tried at the face.", "Its f electrons can settle in other orbitals than the crystal's, which isn't checked directly. In our tests that moved a metal's surface energy by about 0.1 J/m², and made an oxide's far too high.", "The surface stress is rough: in our test on one face of a metal, it went from 0.8 to 1.9 N/m with the mesh and the thickness.", "The moments are sizes, for each element's outermost atoms, however deep those lie. Each is within a sphere whose radius is about 0.4 of its atom's shortest bond, so a change in that bond at the face changes the value by that alone.", "The slab's two sides differ, so its energy and stress are their means, and any pair of numbers is in the order of the terminations.", "The slab is bare and stoichiometric. A learned potential (PET-OMat) chose its cut and starting positions, from which r²SCAN+rVV10 relaxed it, with its middle held. A reconstruction may have been missed, and no other thickness was tried.", "The values leave out spin–orbit coupling.", "The remaining notes are on the crystal's structure and ground state.", "A partly filled 5f shell has several states in r²SCAN, and a calculation can end in one that is up to 0.1 eV per atom above the lowest, with another gap and another ranking of the magnetic orders. In our tests, r²SCAN's volumes for metals with moments on uranium ran from 4% too small to 7% too large.", "DFT can miss strong correlation in the 5f bands of uranium, so the real states at the Fermi level may be quite different.", "r²SCAN+rVV10 can give a metal moments that are too large, or that the real one lacks, and can choose the wrong order."], "caution": "Some of these results are doubtful; see the notes after them.", "values": {"mean_surface_energy_J_per_m2": 0.62, "work_function_eV": [4.36, 4.4], "mean_tensile_surface_stress_averaged_over_directions_N_per_m": -1.3, "outer_atoms_move_out_from_slab_middle_A": [{"Te": 0.05}, {"U": -1.59}], "moment_within_spheres_of_topmost_atoms_μB": [{"U": 2.48}, {"U": 2.3}], "their_moment_within_spheres_in_the_crystal_μB": [{"U": 2.32}, {"U": 2.32}]}, "structure": {"cell": {"a": 6.299, "b": 8.374, "c": 10.61}, "sites": [["Cs", "2e", 0.25, 0, 0.2127], ["U", "2f", 0.25, 0.5, 0.6621], ["Zr", "2b", 0, 0.5, 0], ["Te", "2f", 0.25, 0.5, 0.2284], ["Te", "4h", 0, 0.2468, 0.5], ["Te", "4k", 0.25, 0.2492, 0.8804]], "relaxed_in": "r²SCAN+rVV10", "starting_structure": "a measured one from the Crystallography Open Database", "slab": {"atoms": 32, "thickness_A": 10.6, "surface_cell": {"a": 6.3, "b": 16.75, "gamma": 90.0}}}, "ground_state": {"method": "r²SCAN+rVV10", "program": "dft", "energy_above_hull_meV_per_atom": 0, "magnetic_order": "antiferromagnetic", "kind_of_order_is_decided_in_this_method": false}, "notes_on_the_results": {"notes": ["Those differ slightly, which adds to the error of any difference between the runs, and can by itself fail a check.", "Relaxing forms new U–Te bonds of 3.01 Å in place of severed ones.", "It moves U atoms by up to 1.6 Å, so the values are of a face that has rearranged, and may no longer end as it was cut.", "The cut breaks 7.6 Cs–Te (4.01 Å) and 7.6 U–Te (3.13 to 3.36 Å) bonds per nm², for the two new faces together.", "Another cut of this face, which the learned potential puts about as low or lower, wasn't calculated to the end or failed a check.", "The remaining notes are on the crystal's structure and ground state.", "The ground state's moments on uranium are the spins alone, without the orbital moments that spin–orbit coupling brings. The real moments on uranium, and their order, may be quite different, and in many such metals they vanish.", "The magnetic order is undecided, since the lowest states are too close to rank with confidence."]}, "run_times": {"this_property": ["The learned potential PET-OMat, first guess at the structure, which DFT may not use (32 atoms): 11 s on 4 vCPUs (AMD EPYC).", "The learned potential PET-OMat, screening and relaxations of candidate slabs, 3 runs (at most 96 atoms): from 1.9 min (1 face) to 8.8 min (12 faces) on 16 vCPUs, summing to 13 min.", "r²SCAN+rVV10 relaxation in a fixed cell (32 atoms, 24 k-points, spin-polarised, cell with vacuum, 5 steps): 36 min on 16 vCPUs (Intel Xeon).", "r²SCAN+rVV10 relaxation in a fixed cell, 2 runs (64 atoms, spin-polarised, cell with vacuum): 97 min (9 k-points, 4 steps) and 2.5 h (12 k-points, 11 steps) on 32 vCPUs.", "r²SCAN+rVV10 single point, 2 runs (32 atoms, spin-polarised, cell with vacuum): 5.1 min (36 k-points) and 5.5 min (54 k-points) on 16 vCPUs (Intel Xeon).", "r²SCAN+rVV10 single point, 3 runs (32 atoms, spin-polarised): from 6.9 min (252 k-points) to 15 min (180 k-points) on 16 vCPUs, summing to 32 min.", "r²SCAN+rVV10 single point (64 atoms, 18 k-points, spin-polarised, cell with vacuum): 30 min on 32 vCPUs (AMD EPYC).", "r²SCAN+rVV10 relaxation in a fixed cell (32 atoms, 18 k-points, spin-polarised, cell with vacuum, 6 steps): 4.1 min on 16 vCPUs (Intel Xeon).", "r²SCAN+rVV10 single point, with its SCF unconverged, 2 runs (64 atoms, 20 k-points, spin-polarised, cell with vacuum): 64 min to 2.1 h each on 32 vCPUs (AMD EPYC).", "r²SCAN+rVV10 single point, out of memory (64 atoms, 20 k-points, spin-polarised, cell with vacuum): 6 s on 32 vCPUs (AMD EPYC).", "Together these used 276 vCPU-hours.", "These runs were for 4 cuts of its faces together."]}}